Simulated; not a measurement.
{"property": "capture of carriers at a defect's level", "host": "monoclinic HfO₂", "formula": "HfO2", "space_group": "P2_1/c", "defect": "an interstitial O next to an interstitial O", "symbol": "O_i–O_i", "level": "(+2/+1)", "method": "Every value is calculated by DFT, and not measured, in our plane-wave PAW DFT code. Each is under its method's name: the screened hybrid HSE06; DD-r²SCAN, which is r²SCAN with a share of 1/ε∞ = 0.22 of unscreened exact exchange; the middle-range hybrid HISS; or plain r²SCAN, whose gap is too narrow. The cell has 144 sites, on r²SCAN's lattice, with one mean-value k-point and smooth cutoffs centred on 510 eV (HSE06 and HISS) and 540 eV (DD-r²SCAN and r²SCAN). Each charge's start came from a search of many sites, shapes and spins in r²SCAN and HSE06, on an earlier build. HSE06 relaxed those starts. To find two states that a downhill path joins, one charge's structure is then given the other charge and relaxed. Each method relaxed both states at those spins, and followed each along the line through the minima, with closed shells kept unpolarised. Lower electronic states were searched for at both minima's structures, and not at the other points. The points take a looser SCF tolerance than the default, which moved a test's energy by under 0.2 meV. Where the carrier leaves its orbital on the defect, the difference of the two curves is extended as a straight line. Levels have Kumagai and Oba's correction (Phys. Rev. B 89, 195205), and count from that method's own band edges. The ions beyond the cell are added, as a second vibration that a point charge displaces, to the relaxation energies, Huang–Rhys factors, light, barriers and cross-sections. Cross-sections follow Alkauskas, Yan and Van de Walle (Phys. Rev. B 90, 075202), on each method's anharmonic curves. All take HSE06's electron–phonon coupling with the bands within 26 meV of the edge, uncorrected for the cell's charge, and a point charge's Sommerfeld factor at HSE06's harmonic mean mass. That analysis is by our own code. There is no spin–orbit coupling, dispersion term, vibrational entropy or narrowing of the gap by vibrations.", "lab_check": {"result": "This kind missed most of the marks that were set before it was compared with measurements. Only its levels passed. The figures are HSE06's, mostly for Si, Ge and GaN, and no gate oxide or silicon nitride was checked.", "levels": "Passed in HSE06 and DD-r²SCAN, and missed in the other two. 55 of 57 were found, and missed by 0.13 eV on average (10% of the gap), and by up to 0.67. DD-r²SCAN's missed by 0.13, HISS's by 0.18 and r²SCAN's by 0.28. Differences within a host missed by 0.14 eV, which is 90% of their mean size, though those over 0.2 eV had the right sign in 93% of pairs. The only three in oxides (Ga₂O₃ and ZnO) were all about 0.4 eV too shallow (34 to 71% of their depth). HSE06's gaps of GaN and AlN are 8% too narrow, and the other hybrids' 5 to 16% too wide. Oxides' gaps may be further off.", "relaxation_energies": "Missed. 20 were too large by 0.17 eV on average (53% of the measured mean), as an offset and not a factor, and the other hybrids' were larger still. In GaN about 0.07 eV of that comes from how the measured ones are defined. Changes within a host were good to 28%, and those over 0.1 eV had the right sign in 96% of pairs. Ten phonon energies were 37% too low, largely as they leave out the ions beyond the cell.", "light": "Missed. All 16 energies were too low, by 0.45 eV on average (17%; DD-r²SCAN's missed by 12% and HISS's by 11%) and by up to 1.3 in ZnO, though changes over 0.2 eV within a host all had the right sign. Ten widths in GaN were within 11% on average, but their order was unreliable.", "cross_sections": "Missed badly. 30 of 44 got a value. The 16 that release under three times their relaxation energy were off by a median factor of 10, and by up to 10⁵. The other 14 were off by a median factor of about 6,000, and by up to 10¹⁰ or more, nearly all too low, as were all 7 at attractive centres.", "barriers": "Missed. The cross-sections' own had a value for only 11, which missed by 0.02 eV on average, or as much as their size. Of the 16 classical barriers on the curves, 8 were under 0.1 eV, and the rest were 0.12 to 2.3 eV. So a high barrier or a small cross-section here doesn't show that the real capture is slow."}, "known_error": "A random sample, of 69 levels of 25 defects, was repeated in HSE06 in a cell about twice as large, at one k-point. In gaps over 2 eV the levels moved by 0.3% of the gap on average, the relaxation energies by 1.5% of their mean and the barriers by 5% of theirs. In narrower gaps those were 1.3%, 7% and 27%, the last mostly in a few cases. Cross-sections typically moved under twofold, but at worst by over 10⁵ (in Ge). By the later, fuller set of those repeats, about one in nine distances between the minima, and one in seven Huang–Rhys factors, moved by 10% or more. Searching 26 crossings in all coordinates changed their barriers by about 20% of their mean, and lowered 5 by over 0.1 eV. In a small cell, VASP's HSE06 repeated 172 sums of the two relaxation energies to 0.3% of their mean in the wider gaps, and to 0.5% in the narrower. In one more it ended in another electronic state, and was 55% higher. A barrier that rests on an extended curve is rough. Searching 61 defects again, with three times the random moves, found a lower state at 7 of their 183 stable charges (4%).", "definitions": "Q is the mass-weighted distance along the straight line from the higher charge's minimum (x = 0) to the lower's (x = 1). A charge's relaxation energy is its energy at the other's structure above its own minimum. Its phonon energy is from the cell's curvature along Q about that minimum, and its Huang–Rhys factor counts the phonons in its relaxation. A barrier on the curves is the least classical energy at which the two states meet, with the carrier at its band's edge. Tunnelling or a crossing off the line can make a real activation energy far lower, and a repulsive centre's field adds to it. Marcus's is (released − λ)²/4λ, for the mean relaxation energy λ, where the two are within twofold. A capture is inverted if it releases more than the final charge's relaxation energy. Light's energies are vertical ones, between the level and that band's edge. They're given where they lie in the gap and both charges keep the carrier on the defect, and don't show that it glows. A width is at half height, for a Gaussian. It takes one vibration along the line for all those in the cell, and so is narrower than they would give wherever soft and stiff ones both take part. A cross-section is for direct capture by many phonons alone, into one final structure, and is the coefficient over √(3kT/m), with the density-of-states mass. It leaves out capture through excited or hydrogen-like states, other vibrations, Auger capture and light, so a real one can be far larger. The carrier is taken to be in its band, though many oxides trap holes by themselves. A host's atom between the sites, with an empty site beside it, has sometimes just swung aside by about 1 Å, with its bonds whole. A small v is a vacancy.", "notes_with_values_in_HSE06_unless_they_name_another_method": ["In this host HSE06 traps a hole with no defect, about 0.11 eV from its band's edge. So a defect binds one only by as much as its level is deeper than that.", "Some of these results are doubtful; see the notes after them."], "band_gap_eV": {"HSE06": 5.72, "DD-r²SCAN": 6.58, "HISS": 6.58, "r²SCAN": 4.59}, "level_above_valence_band_eV": {"HSE06": 1.29, "DD-r²SCAN": 1.59, "HISS": 1.89, "r²SCAN": 0.33}, "distance_between_the_minima_u½Å": {"HSE06": 4.55, "DD-r²SCAN": 4.63, "HISS": 5.05, "r²SCAN": 4.62}, "longest_move_of_an_atom_Å": {"HSE06": 0.5, "DD-r²SCAN": 0.48, "HISS": 0.51, "r²SCAN": 0.48}, "part_of_each_relaxation_energy_from_ions_beyond_the_cell_eV": 0.28, "states": [{"charge": 2, "net_spin_μB": 0, "structure_in_HSE06": "One O lies between the sites, with 2 O at 1.42 to 1.43 Å and 2 Hf at 2.31 to 2.55 Å. One O lies 0.99 Å from a 3-fold site of O, with 1 O at 1.46 Å and 3 Hf at 2.15 to 2.89 Å. Those two atoms are 3.81 Å apart.", "relaxation_energy_eV": {"HSE06": 1.97, "DD-r²SCAN": 2.07, "HISS": 2.62, "r²SCAN": 1.11}, "phonon_energy_meV": {"HSE06": 52, "DD-r²SCAN": 52, "HISS": 58, "r²SCAN": 43}, "Huang_Rhys_factor": {"HSE06": 36.0, "DD-r²SCAN": 38.0, "HISS": 43.0, "r²SCAN": 23.0}}, {"charge": 1, "net_spin_μB": 1, "structure_in_HSE06": "One O lies between the sites, with 1 O at 1.38 Å and 2 Hf at 2.22 to 2.44 Å. One O lies 0.95 Å from a 3-fold site of O, with 1 O at 1.45 Å and 2 Hf at 2.15 to 2.23 Å. Those two atoms are 3.77 Å apart.", "relaxation_energy_eV": {"HSE06": 3.88, "DD-r²SCAN": 4.02, "HISS": 4.4, "r²SCAN": 3.24}, "phonon_energy_meV": {"HSE06": 28, "DD-r²SCAN": 27, "HISS": 25, "r²SCAN": 27}, "Huang_Rhys_factor": {"HSE06": 130.0, "DD-r²SCAN": 140.0, "HISS": 170.0, "r²SCAN": 110.0}}], "electron_capture": {"reaction": "O_i–O_i(+2) + e⁻ → O_i–O_i(+1)", "centre": "attractive", "energy_released_eV": {"HSE06": 4.43, "DD-r²SCAN": 4.99, "HISS": 4.68, "r²SCAN": 4.26}, "barrier_rests_on_an_extended_curve_in": "HSE06, DD-r²SCAN and HISS", "barrier_on_the_curves_eV": {"HSE06": "0.0 to 0.2, by where the extension begins", "DD-r²SCAN": "0.1 to 0.4, by where the extension begins", "HISS": "0.0 to 0.2, by where the extension begins", "r²SCAN": "not found, as the level stops moving"}, "Marcus's_barrier_eV": {"HSE06": 0.19, "DD-r²SCAN": 0.31, "HISS": 0.1}, "emitted_light_eV": {"HSE06": 0.55, "DD-r²SCAN": 0.97, "HISS": 0.29, "r²SCAN": 1.02}, "no_cross_section": "No usable electron–phonon coupling was obtained."}, "hole_capture": {"reaction": "O_i–O_i(+1) + h⁺ → O_i–O_i(+2)", "centre": "repulsive", "energy_released_eV": {"HSE06": 1.29, "DD-r²SCAN": 1.59, "HISS": 1.89, "r²SCAN": 0.33}, "barrier_on_the_curves_eV": {"DD-r²SCAN": 0.07}, "Marcus's_barrier_eV": {"HSE06": 0.23, "DD-r²SCAN": 0.17, "HISS": 0.19}, "absorbed_light_that_frees_the_carrier_eV": {"HSE06": 5.17, "DD-r²SCAN": 5.61, "HISS": 6.29, "r²SCAN": 3.57}, "doubts_on_the_cross_section": "The coupling was taken at a minimum beyond the stretch over which the curves follow one orbital, so it may be another orbital's.", "direct_multiphonon_cross_section_at_300_K_cm²": {"HSE06": 1.1e-20, "DD-r²SCAN": 2e-19, "HISS": 2.8e-20, "r²SCAN": 8.7e-24}, "its_range_among_the_hybrids_in_decades": 1.3, "in_HSE06": {"coupling_eV_per_u½Å": 0.0044, "coupling_taken_at": "O_i–O_i(+2)", "Sommerfeld_factor_at_300_K": 0.0014, "coefficient_at_300_K_cm³_per_s": 7.3e-14, "cross_section_cm²": {"150 K": 1.4e-22, "450 K": 8.8e-20}, "its_activation_energy_near_300_K_eV": 0.15}}, "agreement_between_methods": {"the_level_lies": {"in the gap's lower half": "HSE06, DD-r²SCAN, HISS and r²SCAN"}, "the_electron's_capture_is": {"inverted": "HSE06, DD-r²SCAN, HISS and r²SCAN"}, "the_hole's_capture_is": {"not inverted": "HSE06, DD-r²SCAN, HISS and r²SCAN"}, "range_of_λ_among_the_hybrids_as_percent_of_its_mean": 18}, "atoms_in_HSE06": {"orbital_that_takes_the_carrier": "By Löwdin's projections at x = 0.4 and one k-point, which can make like atoms differ, it has 40% on O3 (mostly p) and 39% on O2 (mostly p), and 1% on the half of the atoms that is furthest from the defect.", "bonds_and_near_distances_that_change_most_Å_from_+2_to_+1": ["O3–O2 1.422 → 2.125", "Hf6–O3 2.364 → 2.171", "Hf5–O2 3.071 → 2.898", "Hf6–O2 2.973 → 3.108", "Hf3–O11 2.065 → 2.189", "O3–Hf7 2.196 → 2.077"], "columns": "atom | place at x = 0, in Å from the defect's middle | move to x = 1, in Å | moments at x = 0 and 1, in μB | Bader charges likewise", "nearest_atoms": ["O1 | -0.09 1.10 1.55 | 0.03 0.04 0.07 | 0.00 0.00 | -0.72 -0.72", "O2 | 0.09 -1.10 -1.55 | 0.04 0.23 -0.02 | 0.00 0.50 | -0.15 -0.36", "O3 | -0.25 -2.41 -1.11 | -0.29 -0.39 0.11 | 0.00 0.30 | -0.70 -1.18", "O4 | 0.17 -0.26 -0.40 | 0.01 0.13 -0.01 | 0.00 0.08 | -0.70 -0.70", "O5 | -0.55 0.48 2.79 | 0.00 -0.01 0.03 | 0.00 0.00 | -0.74 -0.74", "Hf1 | 0.93 -0.78 1.75 | 0.01 0.02 0.01 | 0.00 0.00 | 2.77 2.77", "Hf2 | -2.06 1.97 2.23 | 0.01 -0.02 -0.02 | 0.00 0.00 | 2.79 2.79", "Hf3 | -1.87 -1.03 -0.33 | 0.12 -0.09 -0.09 | 0.00 0.00 | 2.75 2.76", "O6 | 0.04 -1.84 -3.80 | -0.03 0.04 0.04 | 0.00 0.00 | -1.34 -1.34", "O7 | 0.59 0.93 -2.77 | 0.05 0.10 -0.06 | 0.00 0.07 | -1.34 -1.32", "Hf4 | 1.72 -0.67 -3.46 | -0.02 0.01 0.03 | 0.00 0.00 | 2.79 2.78", "O8 | 2.41 -2.17 -2.04 | 0.00 0.01 0.01 | 0.00 0.00 | -1.40 -1.40", "O9 | -0.94 3.57 1.55 | 0.00 0.00 -0.01 | 0.00 0.00 | -1.34 -1.35", "O10 | 2.39 0.44 0.74 | 0.02 0.02 0.01 | 0.00 0.00 | -1.40 -1.41", "O11 | -2.73 0.45 0.84 | 0.04 -0.01 -0.03 | 0.00 0.00 | -1.39 -1.40", "Hf5 | 1.37 1.61 -0.89 | 0.02 0.04 0.00 | 0.00 0.01 | 2.78 2.77", "Hf6 | -1.19 -3.31 -3.09 | 0.01 0.02 0.07 | 0.00 0.00 | 2.77 2.77", "Hf7 | 1.46 -3.76 -0.83 | -0.14 0.05 -0.01 | 0.00 0.00 | 2.76 2.77"]}, "curves_in_HSE06": {"columns": "x | Q in u½Å | the cell's energy in eV above its own minimum, of O_i–O_i(+2) | of O_i–O_i(+1). Brackets mark a point that the curve leaves out, as one charge's electrons are changing their state there or before it, and a dash one that wasn't obtained.", "points": ["-0.46 | -2.11 | 2.667 | –", "-0.37 | -1.68 | 1.452 | –", "-0.26 | -1.20 | 0.631 | –", "-0.19 | -0.84 | 0.276 | (4.269)", "0.00 | 0.00 | 0.000 | (3.597)", "0.20 | 0.91 | 0.190 | 2.228", "0.40 | 1.82 | 0.577 | 1.070", "0.60 | 2.73 | 0.989 | 0.402", "0.80 | 3.64 | 1.359 | 0.086", "1.00 | 4.55 | 1.686 | 0.000", "1.25 | 5.67 | 2.061 | 0.101", "1.61 | 7.33 | (2.669) | 0.585", "1.95 | 8.87 | – | 1.428", "2.27 | 10.31 | – | 2.618"]}, "host_crystal": {"primitive_cell_Å": ["5.1136 0.0000 -0.0068", "0.0000 5.1816 0.0000", "-0.8647 0.0000 5.2237"], "supercell_matrix": [[-1, 2, -1], [1, 2, 1], [2, -1, -1]], "nearest_image_Å": 12.4, "means_over_directions_in_r²SCAN": {"optical_permittivity": 4.55, "static_permittivity": 17.6, "mean_longitudinal_optical_phonon_meV": 83}, "masses_of_one_band_and_valley_in_HSE06": {"electron": {"density_of_states": 1.6, "harmonic_mean": 1.3}, "hole": {"density_of_states": 3.1, "harmonic_mean": 2.7}}}, "notes_on_the_results": {"notes_with_values_in_HSE06_unless_they_name_another_method": ["At the other charge's structure O_i–O_i(+2) has a lower electronic state than the one whose values are given: by 0.22 eV in HSE06 (net spin 0 μB), 0.37 eV in DD-r²SCAN (net spin 0 μB), 0.47 eV in HISS (net spin 0 μB) and 0.18 eV in r²SCAN (net spin 2 μB).", "This O_i–O_i(+1) lies 0.15 eV above the lowest that was found at that charge, and so is metastable. The level between the two charges' lowest states is at 1.14 eV from the valence band's edge.", "In HSE06, DD-r²SCAN, HISS and r²SCAN the carrier changes its orbital on the defect between the minima. The curves keep to one orbital, so barriers beyond that change are less sure.", "In r²SCAN the level stops moving along the line before it reaches the conduction band. An excited state, which an extended curve may follow, or other motions could still take it there, so this doesn't show that electrons are captured slowly."]}, "run_times": ["HSE06 relaxation and search for lower electronic states in our DFT code, 4 runs (146 atoms): 31 to 44 s each on one H100.", "HSE06 in our DFT code: both charges' relaxations, the points of both curves, and the searches for lower electronic states (146 atoms): 280 s on one H100.", "HSE06 relaxation of the perfect supercell, and band edges in the primitive cell, in our DFT code (144 atoms): 19 s on one H200.", "HSE06 electron–phonon couplings with the band edges in our DFT code (146 atoms): 77 s on one H100.", "DD-r²SCAN in our DFT code: both charges' relaxations, the points of both curves, and the searches for lower electronic states (146 atoms): 371 s on one H100.", "DD-r²SCAN relaxation of the perfect supercell, and band edges in the primitive cell, in our DFT code (144 atoms): 17 s on one H200.", "HISS in our DFT code: both charges' relaxations, the points of both curves, and the searches for lower electronic states (146 atoms): 311 s on one H100.", "HISS relaxation of the perfect supercell, and band edges in the primitive cell, in our DFT code (144 atoms): 49 s on one H200.", "r²SCAN in our DFT code: both charges' relaxations, the points of both curves, and the searches for lower electronic states (146 atoms): 1,590 s on 32 vCPUs (AMD EPYC 9755).", "r²SCAN relaxation of the perfect supercell, and band edges in the primitive cell, in our DFT code (144 atoms): 20 s on 32 vCPUs (AMD EPYC)."]}